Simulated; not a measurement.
{"material": "amorphous B₅₄Al₂₆Ca₂₀ oxide", "family": "silicate glasses and oxynitrides", "design": {"base": "B", "second": "Al", "second_percent": 26, "third": "Ca", "third_percent": 20, "fourth": null, "fourth_percent": 0, "nitrogen": 0}, "nominal_atomic_percent": {"Al": 10.83, "B": 22.5, "Ca": 8.33, "O": 58.33}, "method": "The learned potential PET-MAD-S 1.6 cooled 6 melts of about 102 atoms (starting temperature 3000 to 3600 K) at 83 to 100 K/ps, with its pressure corrected to DFT's, to 45% of their starting temperature, and then to 300 K in a few ps. r²SCAN+rVV10 then relaxed each glass's atoms and volume at 0 K. Springs kept the hot anions from pairing. So fast a quench leaves more disorder than a real glass has, and the composition may really crystallise or unmix. VASP then calculated the cells in r²SCAN+rVV10 at one k-point, without spin. A cell counts as relaxed if no force is over 0.15 eV/Å. A learned potential proposes how the ions follow a strain or a field, and directions in which it slides are pinned. That can leave one cell's modulus a fifth too high. The moduli are Voigt's averages, an upper bound. Neighbours are counted within 1.32 times the cation's usual distance to its three nearest anions, and their means are over the cations. The mean bond length averages each kind of bond's median. The formation energy is from the elements' crystals and molecules, whose runs had their own cutoff and k-meshes, with no correction. The electrons' responses are plain r²SCAN's. The spectrum is of independent electrons on a finer mesh, with the empty bands raised by HSE06's shift. Tauc's line is fitted where α is 30,000 to 200,000 per cm, and no gap is given where it ends well below the cells' lowest transitions. The index is at 633 nm, from ε∞ in a finite field, with that spectrum's dispersion.", "check_against_measurements": {"summary": "Against measurements on dense films and bulk glasses of oxides and oxynitrides, this method's mean error, and its root-mean-square error in a change, were: density 1% low and 5% (45 cases); Young's modulus 18% low and 21% (29 cases); index 1% high and 3% (34 cases); dielectric constant κ 3% low and 37% (76 cases); Tauc gap 13% low and 23% (31 cases, and 1 with no value). Over amorphous materials of all sorts, they were 1% high and 2% for 50 bond lengths, and 1% high and 13% for 53 coordination numbers. No formation energy or thermal conductivity was compared.", "properties": {"density": {"bar": "met", "least_change_taken_as_resolved": "12%"}, "Young's modulus": {"bar": "missed, with an error in a change of 21% (23% among films), against a bar of 11% and 64% for predicting no change", "least_change_taken_as_resolved": "26%"}, "refractive index": {"bar": "missed, with an error in a change of 4.1% among films, against a bar of 3.5% and 19% for predicting no change", "least_change_taken_as_resolved": "7%"}, "dielectric constant κ": {"bar": "missed, with an error in a change of 37% (45% among films), against a bar of 15% and 90% for predicting no change", "least_change_taken_as_resolved": "57%"}, "Tauc gap": {"bar": "missed, with an error in a change of 23%, against a bar of 9% and 39% for predicting no change", "least_change_taken_as_resolved": "26%"}, "mean bond length": {"bar": "missed, with an error in a change of 2.7% among films, against a bar of 2% and 22% for predicting no change", "least_change_taken_as_resolved": "4%"}, "mean coordination number": {"bar": "missed, with an error in a change of 13% (15% among films), against a bar of 10% and 69% for predicting no change", "least_change_taken_as_resolved": "17%"}}}, "density_g_per_cm3": {"mean": 2.488, "standard_error": 0.044, "cells": 6}, "youngs_modulus_gpa": {"mean": 64.76, "standard_error": 5.073, "cells": 5}, "refractive_index": {"mean": 1.584, "standard_error": 0.014, "cells": 4}, "static_dielectric_constant": {"mean": 6.585, "standard_error": 0.282, "cells": 4}, "tauc_gap_ev": {"mean": 6.869, "standard_error": 0.066, "cells": 4}, "mean_coordination": {"mean": 4.145, "standard_error": 0.031, "cells": 6}, "mean_bond_length_angstrom": {"mean": 1.823, "standard_error": 0.009, "cells": 6}, "formation_energy_ev_per_atom": {"mean": -2.906, "standard_error": 0.005, "cells": 6}, "reuss_lower_bound_on_youngs_modulus_gpa": 56.592, "neighbours": {"Al": {"O": {"number": 4.409, "median_distance_angstrom": 1.776}}, "B": {"O": {"number": 3.094, "median_distance_angstrom": 1.377}}, "Ca": {"O": {"number": 6.647, "median_distance_angstrom": 2.426}}, "O": {"Al": {"number": 0.815, "median_distance_angstrom": 1.776}, "B": {"number": 1.196, "median_distance_angstrom": 1.377}, "Ca": {"number": 0.95, "median_distance_angstrom": 2.426}}}, "spectrum": {"note": "Near and below the gap it includes the defect states that so fast a quench leaves.", "photon_energy_ev": [5.9, 6.4, 6.9, 7.4, 7.9, 8.4, 8.9, 9.4, 9.9], "epsilon_2": [0.001, 0.01, 0.034, 0.116, 0.287, 0.564, 1.091, 1.729, 2.363]}, "notes_on_the_results": {"remarks": ["Cell 2 gave no elastic constants. They came out unstable, which this method's noise can cause.", "HSE06's highest filled and lowest empty levels at Γ, which may be a defect's, lie 5.99, 6.08, 6.25, 5.60 eV apart in the cells. It puts the six levels on each side of the gap 1.21 eV further apart, on average, than r²SCAN does.", "Tauc's line is fitted to the cells' mean r²SCAN spectrum of independent electrons, raised by that much, where α is 30,000 to 200,000 cm⁻¹. α first reaches 10,000 cm⁻¹ at 7.05 eV and 100,000 cm⁻¹ at 8.30 eV.", "The cells' own indices are 1.585, 1.568, 1.560, 1.623, and those cells' mean density is 2.495 g/cm³."]}, "run_times": ["melt and quench on the learned potential PET-MAD-S 1.6 (with VASP's single points, to correct its pressure), 6 runs (101 to 103 atoms): 5,490 to 7,942 s each on 4 vCPUs (AMD EPYC).", "r²SCAN+rVV10 relaxation in VASP, 6 runs (101 to 103 atoms): 253 to 1,242 s each on 16 vCPUs (AMD EPYC, Intel Xeon).", "r²SCAN response to a field in VASP, 4 runs (101 to 103 atoms): 1,097 to 1,628 s each on 16 vCPUs (AMD EPYC, Intel Xeon).", "r²SCAN+rVV10 force constants in VASP, 4 runs (101 to 103 atoms): 676 to 762 s each on 16 vCPUs (AMD EPYC, Intel Xeon).", "r²SCAN+rVV10 elastic constants in VASP, 5 runs (101 to 103 atoms): 796 to 1,305 s each on 16 vCPUs (AMD EPYC, Intel Xeon).", "HSE06 levels in VASP, 4 runs (101 to 103 atoms): 140 to 262 s each on 16 vCPUs (AMD EPYC).", "r²SCAN optical spectrum in VASP, 4 runs (101 to 103 atoms): 348 to 494 s each on 16 vCPUs (AMD EPYC, Intel Xeon).", "r²SCAN+rVV10 elastic constants in VASP, with no result: 914 s on 16 vCPUs (AMD EPYC)."]}